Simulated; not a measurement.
{"material": "amorphous Bi₄₀Ga₂₇Ti₁₆Te₁₇ oxide", "family": "optical oxide films and glasses", "design": {"base": "Bi", "second": "Ti", "second_percent": 16, "third": "Te", "third_percent": 17, "fourth": "Ga", "fourth_percent": 27}, "nominal_atomic_percent": {"Bi": 15.01, "Ga": 10.13, "O": 62.48, "Te": 6.38, "Ti": 6.0}, "method": "One cell of this glass, which learned potentials quenched from the melt and DFT then relaxed. One cell's values scatter about the glass's. Springs kept the hot anions from pairing. So fast a quench leaves more disorder than a real glass has, and the composition may really crystallise or unmix. VASP then calculated the cells in r²SCAN+rVV10 at one k-point, without spin. A cell counts as relaxed if no force is over 0.15 eV/Å. A learned potential proposes how the ions follow a strain or a field, and directions in which it slides are pinned. That can leave one cell's modulus a fifth too high. The moduli are Voigt's averages, an upper bound. Neighbours are counted within 1.32 times the cation's usual distance to its three nearest anions, and their means are over the cations. The mean bond length averages each kind of bond's median. The formation energy is from the elements' crystals and molecules, whose runs had their own cutoff and k-meshes, with no correction. The electrons' responses are plain r²SCAN's. ε∞ and the Born charges are from our DFT code, by perturbation theory on a 3×3×3 mesh, and the ions' part of κ from its r²SCAN+rVV10 forces at one k-point. For the charges and the ions' part, our DFT code first relaxed each cell's atoms and volume again, in r²SCAN+rVV10. ε∞, the other values and any relaxed structure shown are of the cells as VASP had relaxed them. The spectrum is VASP's, of independent electrons on a 2×2×2 mesh, with the empty bands raised by HSE06's shift. Tauc's line is fitted where α is 30,000 to 200,000 per cm, and no gap is given where it ends well below the cells' lowest transitions. The index is at 633 nm, from our DFT code's ε∞, with that spectrum's dispersion.", "check_against_measurements": {"summary": "Against measurements on dense films and bulk glasses of oxides and oxynitrides, this method's mean error, and its root-mean-square error in a change, were: density 1% low and 5% (45 cases); Young's modulus 18% low and 21% (29 cases); index 1% high and 3% (34 cases); dielectric constant κ 3% low and 37% (76 cases); Tauc gap 13% low and 23% (31 cases, and 1 with no value). Over amorphous materials of all sorts, they were 1% high and 2% for 50 bond lengths, and 1% high and 13% for 53 coordination numbers. No formation energy or thermal conductivity was compared. Those cases had ε∞, the Born charges and the forces from VASP, so the index and κ with our DFT code's haven't been compared with measurements.", "properties": {"density": {"bar": "met", "least_change_taken_as_resolved": "12%"}, "Young's modulus": {"bar": "missed, with an error in a change of 21% (23% among films), against a bar of 11% and 64% for predicting no change", "least_change_taken_as_resolved": "26%"}, "refractive index": {"bar": "missed, with an error in a change of 4.1% among films, against a bar of 3.5% and 19% for predicting no change", "least_change_taken_as_resolved": "7%"}, "dielectric constant κ": {"bar": "missed, with an error in a change of 37% (45% among films), against a bar of 15% and 90% for predicting no change", "least_change_taken_as_resolved": "57%"}, "Tauc gap": {"bar": "missed, with an error in a change of 23%, against a bar of 9% and 39% for predicting no change", "least_change_taken_as_resolved": "26%"}, "mean bond length": {"bar": "missed, with an error in a change of 2.7% among films, against a bar of 2% and 22% for predicting no change", "least_change_taken_as_resolved": "4%"}, "mean coordination number": {"bar": "missed, with an error in a change of 13% (15% among films), against a bar of 10% and 69% for predicting no change", "least_change_taken_as_resolved": "17%"}}}, "atoms_in_the_cell": {"Bi": 14, "Ga": 10, "O": 60, "Te": 6, "Ti": 6}, "density_g_per_cm3": 6.673, "youngs_modulus_gpa": 67.667, "mean_coordination": 5.111, "mean_bond_length_angstrom": 2.105, "formation_energy_ev_per_atom": -1.856, "static_dielectric_constant": 21.096, "refractive_index": 2.238, "tauc_gap_ev": 3.832, "bulk_modulus_gpa": 53.869, "shear_modulus_gpa": 26.214, "electronic_dielectric_constant": 4.733, "hse06_gap_between_levels_at_gamma_ev": 3.984, "failures": [], "structure_from_the_learned_potential": {"cubic_cell_side_angstrom": 11.239, "positions_angstrom": {"Bi": [[9.215, 5.061, 4.301], [4.083, 9.494, 8.372], [10.726, 4.299, 0.552], [8.87, 2.375, 7.933], [9.29, 8.369, 8.348], [6.78, 7.87, 4.566], [1.602, 6.696, 10.034], [2.843, 7.918, 5.371], [5.747, 5.244, 9.476], [5.791, 3.304, 4.645], [4.691, 2.065, 8.287], [7.759, 11.222, 3.111], [1.244, 10.894, 2.551], [4.394, 11.094, 4.932]], "Ga": [[10.271, 0.345, 5.171], [6.141, 9.044, 1.092], [1.007, 7.063, 1.959], [0.974, 1.859, 8.887], [1.675, 1.888, 5.747], [3.33, 5.579, 7.486], [1.198, 10.461, 7.157], [3.05, 3.828, 10.452], [10.04, 0.816, 0.202], [10.491, 2.183, 2.902]], "O": [[7.557, 7.022, 8.131], [0.831, 1.056, 7.188], [6.015, 6.178, 3.349], [4.835, 4.521, 7.599], [1.505, 5.591, 7.868], [0.277, 10.2, 5.564], [4.319, 3.498, 3.089], [2.717, 8.802, 10.066], [4.992, 7.582, 0.966], [9.234, 8.463, 6.24], [0.168, 0.641, 10.061], [0.12, 1.324, 1.504], [11.098, 3.354, 8.62], [5.854, 1.319, 3.957], [0.447, 1.476, 4.406], [9.603, 10.049, 4.007], [2.874, 9.897, 6.563], [10.908, 3.976, 2.706], [9.564, 10.545, 1.26], [3.476, 1.669, 5.728], [1.496, 4.741, 10.994], [3.061, 5.563, 5.504], [8.571, 0.85, 10.255], [0.039, 5.552, 5.309], [7.137, 10.451, 5.029], [5.329, 10.979, 6.867], [6.924, 1.808, 7.015], [7.351, 3.613, 3.109], [2.9, 2.878, 0.84], [5.645, 4.878, 0.875], [10.853, 8.922, 10.713], [3.022, 0.976, 2.856], [9.155, 0.507, 6.624], [7.643, 10.152, 8.216], [7.307, 9.428, 10.974], [7.61, 5.629, 5.671], [1.312, 3.621, 6.197], [1.83, 10.393, 0.556], [2.787, 9.164, 2.66], [2.383, 7.255, 0.798], [9.181, 7.228, 3.809], [9.492, 3.949, 6.521], [2.454, 11.022, 8.873], [10.863, 6.363, 0.96], [2.613, 2.611, 9.11], [7.58, 4.231, 8.517], [3.484, 5.621, 9.645], [10.049, 6.099, 7.893], [5.694, 0.488, 9.626], [0.396, 9.385, 8.401], [1.733, 6.439, 3.469], [7.021, 9.022, 2.682], [0.009, 8.639, 2.256], [8.448, 4.874, 0.817], [4.737, 8.467, 4.814], [9.198, 1.409, 3.993], [4.967, 3.343, 10.068], [9.028, 2.219, 1.356], [3.631, 7.446, 7.372], [4.706, 10.143, 0.834]], "Te": [[9.769, 8.656, 0.982], [7.419, 3.383, 1.199], [1.618, 4.755, 4.474], [4.681, 5.995, 2.026], [10.423, 8.471, 4.745], [4.202, 2.012, 1.831]], "Ti": [[7.236, 10.909, 9.888], [0.015, 4.684, 7.323], [8.271, 5.525, 7.401], [3.221, 9.071, 0.918], [1.235, 10.146, 9.966], [7.239, 11.218, 6.685]]}}, "structure_relaxed_by_dft": {"cubic_cell_side_angstrom": 11.193, "positions_angstrom": {"Bi": [[9.155, 4.995, 4.318], [4.111, 9.487, 8.317], [10.646, 4.284, 0.516], [8.842, 2.378, 7.921], [9.322, 8.332, 8.349], [6.789, 7.827, 4.562], [1.595, 6.675, 9.972], [2.826, 7.874, 5.338], [5.756, 5.222, 9.5], [5.713, 3.266, 4.665], [4.673, 2.083, 8.214], [7.74, 11.183, 3.079], [1.205, 10.848, 2.579], [4.422, 10.993, 4.876]], "Ga": [[10.243, 0.35, 5.162], [6.119, 9.007, 1.107], [0.996, 7.029, 1.939], [0.966, 1.852, 8.833], [1.721, 1.881, 5.711], [3.35, 5.549, 7.467], [1.21, 10.409, 7.128], [3.041, 3.798, 10.417], [9.987, 0.816, 0.192], [10.452, 2.194, 2.891]], "O": [[7.506, 6.996, 8.151], [0.819, 1.052, 7.129], [6.018, 6.192, 3.287], [4.839, 4.451, 7.573], [1.507, 5.606, 7.815], [0.295, 10.142, 5.521], [4.267, 3.469, 3.061], [2.706, 8.778, 10.054], [4.948, 7.563, 0.953], [9.203, 8.447, 6.226], [0.158, 0.628, 10.004], [0.116, 1.322, 1.491], [11.032, 3.353, 8.586], [5.829, 1.305, 3.877], [0.476, 1.467, 4.368], [9.561, 10.008, 3.992], [2.886, 9.869, 6.503], [10.85, 3.996, 2.679], [9.506, 10.491, 1.245], [3.535, 1.694, 5.707], [1.477, 4.71, 10.933], [3.075, 5.509, 5.463], [8.513, 0.89, 10.195], [0.063, 5.535, 5.296], [7.067, 10.421, 5.0], [5.318, 10.902, 6.859], [6.887, 1.814, 6.94], [7.319, 3.645, 3.129], [2.851, 2.812, 0.83], [5.583, 4.892, 0.863], [10.802, 8.894, 10.673], [2.997, 0.949, 2.876], [9.125, 0.487, 6.617], [7.623, 10.099, 8.183], [7.271, 9.379, 10.921], [7.54, 5.62, 5.677], [1.308, 3.603, 6.177], [1.824, 10.363, 0.57], [2.72, 9.076, 2.678], [2.397, 7.195, 0.797], [9.123, 7.186, 3.818], [9.461, 3.948, 6.475], [2.436, 10.98, 8.822], [10.806, 6.372, 0.88], [2.602, 2.629, 9.023], [7.59, 4.221, 8.533], [3.488, 5.597, 9.596], [10.016, 6.114, 7.866], [5.639, 0.436, 9.573], [0.413, 9.296, 8.355], [1.717, 6.398, 3.456], [7.042, 8.986, 2.675], [11.169, 8.6, 2.235], [8.361, 4.843, 0.777], [4.719, 8.462, 4.76], [9.16, 1.431, 4.003], [4.951, 3.3, 10.054], [8.965, 2.221, 1.375], [3.666, 7.413, 7.326], [4.678, 10.133, 0.93]], "Te": [[9.705, 8.607, 0.97], [7.357, 3.365, 1.236], [1.617, 4.727, 4.452], [4.64, 5.997, 2.032], [10.373, 8.431, 4.731], [4.161, 1.973, 1.826]], "Ti": [[7.196, 10.857, 9.839], [0.027, 4.682, 7.272], [8.227, 5.534, 7.401], [3.205, 9.032, 0.94], [1.247, 10.092, 9.946], [7.221, 11.171, 6.661]]}}, "run_times": ["r²SCAN response to a field in our DFT code, 8 runs (96 to 101 atoms): 32 to 39 s each on one H100.", "r²SCAN+rVV10 relaxation in our DFT code, 4 runs (96 to 101 atoms): 82 to 237 s each on 8 vCPUs (AMD EPYC, Intel Xeon).", "r²SCAN+rVV10 force constants in our DFT code, along moves proposed by the learned potential PET-MAD-S 1.6, 4 runs (96 to 101 atoms): 177 to 286 s each on 8 vCPUs (AMD EPYC, Intel Xeon)."]}